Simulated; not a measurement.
{"formula": "ZnF2", "space_group": "P4_2/mnm", "property": "the elastic constants, and the bulk, shear and Young's moduli", "method": {"name": "small strains, starting from the crystal as relaxed in BLYP", "program": "our DFT code", "run_in": "BLYP", "as_run": ["Our DFT code strained the relaxed crystal, in BLYP."], "by_quantity": ["bulk modulus: BLYP, Hill's mean"], "in_general": "The cell is strained slightly along each independent direction, its atoms are relaxed, and the elastic constants are read from the stresses, in the ground state's own method and magnetic order. The moduli are Hill's means for a dense polycrystal at 0 K. They say how a perfect crystal gives at first, and nothing of when it yields or breaks. Our DFT code, VASP or ABINIT gives the forces and stresses, and our own scripts fit the constants to them. Outside our DFT code they also relax the atoms, and they correct VASP's stress for its cutoff."}, "notes": ["Our DFT code strained the relaxed crystal, in BLYP."], "values": {"bulk_modulus_in_GPa": 90, "shear_modulus_in_GPa": 33, "Young's_modulus_in_GPa": 88}, "structure": {"cell": {"a": 4.842, "c": 3.198}, "sites": [["Zn", "2a", 0, 0, 0], ["F", "4f", 0.3045, 0.3045, 0]], "relaxed_in": "BLYP", "starting_structure": "a measured one from the Crystallography Open Database"}, "notes_on_the_results": {"notes": ["Elastic constants in GPa (atoms relaxed under strains of about 1%, x along a and y in the plane of a and b): C₁₁ = 105, C₁₂ = 72.5, C₁₃ = 76.9, C₃₃ = 175, C₄₄ = 30.5, C₆₆ = 68.7.", "A polycrystal, by Hill's mean: bulk modulus 90.4 GPa, shear modulus 33.0 GPa, Young's modulus 88.3 GPa, Poisson's ratio 0.34."]}, "run_times": {"this_calculation": ["Our DFT code, BLYP relaxation in a fixed cell for the elastic constants, 4 runs (6 atoms, 216 k-points): from 5 s (3 steps) to 6 s (4 steps) on 4 vCPUs (Intel Xeon), summing to 23 s."]}}